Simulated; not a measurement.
{"formula": "K6CdF8", "space_group": "Fm-3m", "property": "refractive index and optical absorption", "method": {"name": "r²SCAN by independent particles, moved to HSE06's gap, without excitons, local fields, phonons or spin–orbit coupling", "program": "dft", "known_error": "In our tests on 54 crystals with direct gaps over 1.2 eV, it missed the refractive index measured below the gap by 3% on average, while Abbe numbers were about a quarter too high, and absorption near the edge was often only half the measured."}, "notes": ["The onsets rest on HSE06's gap, which is too narrow in such halides, and leave out excitons, which lower a real edge and so take back part of that error. In our tests on five, that gap lay from 1.5 eV under the measured edge of absorption to 0.3 above it.", "The remaining notes are on the crystal's structure and ground state.", "The gap of a halide in r²SCAN is typically 25 to 35% too narrow, by our tests."], "values": {"refractive_index_at_long_wavelengths": 1.39, "electronic_permittivity": 1.93, "refractive_index_at_589_nm": 1.4, "abbe_number": 88, "onset_of_direct_absorption_at_1_per_μm_eV": 7.41, "onset_above_band_gap_eV": 0.6, "onset_of_direct_absorption_at_10_per_μm_eV": 8.05, "direct_absorption_at_589_nm_per_μm": 0, "efficiency_of_an_ideal_solar_cell_0.5_μm_thick_by_direct_absorption_percent": 0.0}, "structure": {"cell": {"a": 10.55}, "sites": [["K", "24d", 0, 0.25, 0.25], ["Cd", "4a", 0, 0, 0], ["F", "8c", 0.25, 0.25, 0.25], ["F", "24e", 0.2133, 0, 0]], "relaxed_in": "r²SCAN", "starting_structure": "a calculated one, made by putting other elements into a structure from the Materials Project or the Crystallography Open Database and relaxing it with the learned potential PET-OMat"}, "ground_state": {"method": "r²SCAN", "program": "dft", "energy_above_hull_meV_per_atom": 3, "magnetic_order": "none"}, "notes_on_the_results": {"notes": ["Every transition is moved up by 1.28 eV, which makes the least direct gap 6.84 eV, as in HSE06. The band gap in HSE06 is 6.81 eV, and without phonons nothing is absorbed between the two.", "The transition across r²SCAN's least direct gap, at Γ, is forbidden or nearly so: its Kane energy 2|p|²/m is under 0.01 eV. The first transition at that point whose mean Kane energy is 1 eV or more lies 0.53 eV higher.", "Direct absorption that is under 1 per μm, but can still matter in a thick piece, begins at the least direct gap of 6.84 eV.", "Up to 14 eV, the mean ε₂, smoothed by 0.1 eV, has peaks of 1.1 at 8.9 eV, 0.51 at 9.8 eV and 1.5 at 11.8 eV."]}, "run_times": {"this_property": ["HSE06 single point with band energies (15 atoms, 16 k-points, bands at 2 k-points): 10 s on 16 vCPUs (AMD EPYC).", "r²SCAN single point with independent-particle optics (15 atoms, 4×4×4 k-mesh, 127 bands, k·p interpolation between the k-points): 18 s on 4 vCPUs (AMD EPYC).", "r²SCAN single point with independent-particle optics (15 atoms, 4×4×4 k-mesh, 1 k-point for the optics, 38 empty bands): 7 s on 4 vCPUs (AMD EPYC).", "Together these used 4.3 vCPU-minutes."]}}